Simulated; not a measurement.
{"formula": "MgMn10N8", "space_group": "C2/m", "property": "altermagnetism and spin splitting", "method": {"name": "r²SCAN", "program": "dft", "known_error": "Its classing of a given order agreed with a second analysis for all 137 antiferromagnets in our tests, so it is as sure as the calculated order and structure."}, "notes": ["The remaining notes are on the crystal's structure and ground state.", "r²SCAN can give a metal moments that are too large, or that the real one lacks, and can choose the wrong order.", "r²SCAN's large moments on Mn made several metals' volumes over 5% too large in our tests."], "caution": "The crystal's structure or ground state is in some doubt; see the notes after the results.", "values": {"is_altermagnet": false, "largest_spin_moment_within_a_sphere_μB": 3.31}, "structure": {"cell": {"a": 14.79, "b": 4.185, "c": 6.604, "beta": 106.37}, "sites": [["Mg", "2a", 0, 0, 0], ["Mn", "4i", 0.0931, 0, 0.4588], ["Mn", "4i", 0.182, 0, 0.9172], ["Mn", "4i", 0.2746, 0, 0.3557], ["Mn", "4i", 0.3572, 0, 0.8058], ["Mn", "4i", 0.4553, 0, 0.2775], ["N", "4i", 0.0482, 0, 0.7228], ["N", "4i", 0.1401, 0, 0.2002], ["N", "4i", 0.3203, 0, 0.0798], ["N", "4i", 0.4041, 0, 0.5477]], "relaxed_in": "r²SCAN", "starting_structure": "a calculated one from the Alexandria database"}, "ground_state": {"method": "r²SCAN", "program": "dft", "energy_above_hull_meV_per_atom": 66, "magnetic_order": "antiferromagnetic"}, "notes_on_the_results": {"notes": ["In the calculated order, spins are opposed in all of the Mn2–Mn3 pairs at 2.83 Å and in all of the Mn3–Mn4 pairs at 2.85 Å. An element's sites are numbered as they come in the structure. The real crystal's pattern can be another.", "It isn't an altermagnet, since a translation takes one spin's atoms to the other's, which makes the two spins' bands the same at every k-point. None of the orders that were searched is one.", "The remaining notes are on the crystal's structure and ground state.", "Without a U, r²SCAN may turn an insulating nitride with moments into a metal: in our tests HSE06 opened a gap of over 0.3 eV in 12 of 40 such metals."]}}